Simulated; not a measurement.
{"formula": "PdSe2", "space_group": "Cmce", "property": "orbital make-up of the electronic states", "method": {"name": "r²SCAN+rVV10, with Löwdin's projections of the states", "program": "our DFT code", "known_error": "In our tests on 61 crystals, our DFT code and VASP agreed within 0.05 eV on a centre and 1 point on a share nine times in ten, but another choice of orbitals often changes a share by 10 to 60% of itself, and typically moves a centre by 0.1 eV, or by 0.3 for an early metal's d and 0.7 for a metal's p."}, "notes": ["Our DFT code projects the states on free atoms' orbitals, made orthogonal by Löwdin's method, and our own script averages over energy, so counts and shares are approximate.", "A shell's centre is the mean energy of the middle 80% of its filled states, over all its element's atoms, and its marks are the means around their 10% and 90% points. Its count includes its share of the bonds, so a formally empty shell has one too.", "Energies are from the Fermi level, and states are counted down to −12 eV, or −17 for Se 4p. A shell may have gaps between its marks, so its centre is a mean and needn't be a level. Weight in a distant band can pull a mark far out, and the centre too.", "Densities of states are of both spins, and are converged to about 5%, except beside narrow peaks and in dips. Those at the Fermi level are averaged over about 0.1 eV, so beside a steep edge they take in its tail.", "The rest of the states lies in shells that aren't named, such as most elements' outer s, or in no orbital, as between the atoms. Most metals' empty p shells aren't projected on, so their neighbours' counts and shares take in part of that weight.", "These states are calculated without spin–orbit coupling, which would split Se 4p."], "structure": {"cell": {"a": 3.747, "b": 6.378, "c": 10.608}, "sites": [["Pd", "4a", 0, 0, 0], ["Se", "8f", 0, 0.1661, 0.3763]], "relaxed_in": "r²SCAN+rVV10", "starting_structure": "a calculated one from the Open Quantum Materials Database"}, "values": {"filled_shells": {"Pd 4d": {"electrons_per_atom": 8.7, "centre_eV": -4.19, "lower_mark_eV": -5.8, "upper_mark_eV": -2.3}, "Se 4p": {"electrons_per_atom": 4.3, "centre_eV": -3.51, "lower_mark_eV": -6.0, "upper_mark_eV": -1.1}}, "states_at_the_fermi_level_per_eV_per_atom": 0.3, "mean_states_per_eV_per_atom_in_ranges_from_the_fermi_level": {"−1.5 to 0 eV": 0.38, "−0.3 to 0 eV": 0.19, "0 to 0.3 eV": 0.48, "0 to 1.5 eV": 0.77}, "shares_at_the_fermi_level_percent": {"Se 4p": 68, "Pd 4d": 25, "the rest": 6}, "states_at_the_fermi_level_per_eV_per_atom_of_its_element": {"Pd 4d": 0.23, "Se 4p": 0.31}}, "ground_state": {"method": "r²SCAN+rVV10", "program": "our DFT code", "energy_above_hull_meV_per_atom": 26, "magnetic_order": "none"}, "notes_on_the_results": {"notes": ["Within 1.5 eV of the Fermi level the density of states, per eV and atom and averaged over about 0.1 eV, is highest (1.38) at +1.40 eV. Within 1.5 eV of the Fermi level it is lowest (0.16) at −0.25 eV.", "The remaining notes are on the crystal's structure and ground state.", "The crystal lies 26 meV per atom above another structure of this formula, one built by analogy with a form of PtSe₂, in space group P-3m1.", "Another structure of this formula, a measured one (COD 1539273) in space group Pbca, lies 17 meV per atom below the crystal."]}, "run_times": {"this_property": ["Our DFT code, r²SCAN+rVV10 single point with density of states (6 atoms, 484 k-points, 2,800-point k-mesh for the density of states): 14 s on 16 vCPUs (AMD EPYC)."]}}